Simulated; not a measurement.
{"film": "amorphous GeSe", "guest": "Tl", "method": "Plane-wave PAW DFT in our DFT code, at Γ, in fixed periodic cells with one added atom of the guest. Many starts were proposed by a learned potential, and r²SCAN found every structure here, with a cutoff of 330 eV, coarse grids and a held total spin. Energies are single points at those structures, with a free spin and the program's search for lower electronic states, in r²SCAN, r²SCAN+rVV10 and PBEsol at 570 eV, and in HSE06 and DD-PBE0 at 510 eV. (The cutoffs are smooth, and the program's warnings quote their upper ends, 10% higher.) Another method may prefer another site, spin or path than r²SCAN's. DD-PBE0 is PBE0 with 1/ε∞ of exact exchange, here 0.11. A full shell with a wide gap was tested for a magnetic state only in r²SCAN. There is no spin–orbit coupling, and no thermal or zero-point term. A cell's highest filled and lowest empty Kohn–Sham levels are given where they lie at the guest, shifted for its images, which can put them outside the gap.", "cells": "The film is modelled by 6 periodic cells, with no surface, which were chosen from 10 for a low energy and a wide gap. First a learned NEP potential quenched them from the melt at a median rate of about 0.5 K/ps under 0.3 GPa, and the learned PET-MAD-S 1.6 annealed those. r²SCAN, in an earlier build of our DFT code, then aged each by keeping whichever of over 100 local disturbances lowered it, and r²SCAN+rVV10 relaxed it to zero stress. This record uses 2 of them.", "check_against_measurements": "We found no measured energy of solution or charge level to check these against. In As₂Se₃, cells with Cu, Ag or Au are stablest at −1 at mid-gap, while tracers of all three drift as about +1 in the real glass. In HSE06, +1 lies under 0.1 eV higher (4% of the gap or less). The guest's Bader charge is nearly the same at both, so the glass holds the two further electrons. Ten ions' bonds in silica, two silicate glasses and As₂Se₃ were a mean of 3.7% from those in X-ray absorption, and mostly too long, which missed our mark of 3%. The measured ions have compensating charges nearby, which these lack, and six are in a glass of another composition.", "known_errors": "Cells scatter by a median 0.14 eV, and in 10 trials another seed's first search moved the stablest energy by a mean of 0.15 eV (each about 6% of a typical one), and at worst by 0.65 eV. In cells four times as large, 9 energies at charge +1 moved by a mean of 0.02 eV (about 1%), 16 at +2 by 0.10 eV (2%), and 10 at higher charges by 0.25 eV (5%), and at worst by 0.53 eV. About a tenth of charged sites have a potential that is centred away from the guest, and can be further off. VASP's r²SCAN, at the same structures, differed from 21 energies of solution by a mean of 0.04 eV (1.5%). A search twice as hard found a site over 0.1 eV lower for 16 of 81 charges, and ended that much higher for 3. Real films have rarer and deeper sites, and other defects, than a few small cells do, and their density may differ.", "film_alone": {"atoms_in_a_cell": {"Ge": 52, "Se": 52}, "density_g_per_cm3": 4.72, "r²SCAN_permittivity_at_Γ_as_a_median_of_three_cells": {"static": 15.19, "optical": 8.98}, "gap_at_Γ_eV": {"r²SCAN": 0.98, "r²SCAN+rVV10": 0.97, "PBEsol": 0.78, "HSE06": 1.33, "DD-PBE0": 1.3}}, "definitions": "An energy of solution is that of moving one atom from its own crystal (hcp Tl, relaxed in each semilocal method on a dense mesh), or from the vacuum, to the lowest site found in a cell. Any electrons go to or from the middle of that method's gap. A real contact sets another Fermi level, and each eV higher adds the charge × 1 eV, so a negative energy needn't mean that the metal dissolves. A charge is the whole cell's, and needn't be the guest's oxidation state. Its images are corrected by Kumagai and Oba's scheme. Charges from 0 to +3 were tried. A learned potential relaxed over 100 starts in a cell, in its voids and its bonds, and at each charge r²SCAN relaxed the lowest few and some others. The guest replaces no atom, so a slow reaction with the film could end lower. A charge has values only if r²SCAN leaves no loose electron, hole or spin in the film in at least half of the cells, though the film's own bonds may take up or give a pair of electrons. A level under 0 or over the gap lies in a band. Two of the film's atoms count as bonded up to 0.33 Å over their covalent radii's sum, unless both are Si, Ge, B or P and they share two or more N, O or C neighbours. A bond is listed as broken or made only if their distance also changes by over 0.5 Å, and a metal's contacts with metals, Si or Ge aren't listed.", "stablest_charge_at_mid-gap": {"r²SCAN": "+1", "r²SCAN+rVV10": "+1", "PBEsol": "+1", "HSE06": "+1", "DD-PBE0": "+1"}, "its_mean_energy_of_solution_eV": {"from_its_crystal": {"r²SCAN": -0.41, "r²SCAN+rVV10": -0.54, "PBEsol": -0.43}, "from_the_free_atom": {"r²SCAN": -2.49, "r²SCAN+rVV10": -2.89, "PBEsol": -2.81, "HSE06": -2.28, "DD-PBE0": -2.28}}, "references'_moments_μB": {"the_free_atom": 1.0}, "mean_charge_levels_over_the_valence_edge_eV": {"r²SCAN": {"+3/+1": -0.04}, "r²SCAN+rVV10": {"+3/+1": -0.05}, "PBEsol": {"+3/+1": -0.1}, "HSE06": {"+3/+1": 0.15}, "DD-PBE0": {"+3/+1": 0.14}}, "methods_agree_on": {"the_stablest_charge": true, "the_sign_from_its_crystal": true, "the_sign_from_the_free_atom": true}, "by_charge": {"+1": {"mean_from_its_crystal_eV": {"r²SCAN": -0.41, "r²SCAN+rVV10": -0.54, "PBEsol": -0.43}, "mean_from_the_free_atom_eV": {"r²SCAN": -2.49, "r²SCAN+rVV10": -2.89, "PBEsol": -2.81, "HSE06": -2.28, "DD-PBE0": -2.28}, "r²SCAN_lowest_sites": {"cell 1": {"from_its_crystal_eV": -0.5, "charge_correction_in_that_eV": 0.09, "film's_bonds_changed": "none", "neighbours_Å": "Se 3.16, Se 3.19", "guest's_Bader_charge_e": 0.6, "cell's_moment_μB": 0, "atoms_within_3.6_Å_of_the_guest_xyz": "Se 0.35 3.14 -0.16; Se 2.25 0.11 -2.26; Se 2.66 -0.56 1.86"}, "cell 2": {"from_its_crystal_eV": -0.32, "charge_correction_in_that_eV": 0.09, "film's_bonds_changed": "none", "neighbours_Å": "Se 3.14, Se 3.19, Se 3.22, Se 3.25", "guest's_Bader_charge_e": 0.58, "cell's_moment_μB": 0, "atoms_within_3.6_Å_of_the_guest_xyz": "Se -0.01 -1.68 -2.65; Se -1.97 2.51 0.21; Se 1.64 2.25 1.62; Se 0.57 1.71 -2.70; Ge -0.41 -3.19 0.92"}}}, "+3": {"mean_from_its_crystal_eV": {"r²SCAN": 0.64, "r²SCAN+rVV10": 0.53, "PBEsol": 0.55}, "mean_from_the_free_atom_eV": {"r²SCAN": -1.44, "r²SCAN+rVV10": -1.82, "PBEsol": -1.83, "HSE06": -1.25, "DD-PBE0": -1.25}, "r²SCAN_lowest_sites": {"cell 1": {"from_its_crystal_eV": 0.64, "charge_correction_in_that_eV": 0.64, "film's_bonds_changed": {"broken": {"Ge–Se": 3}, "made": {"Ge–Se": 3}}, "neighbours_Å": "Se 3.21, Se 3.21", "guest's_Bader_charge_e": 0.62, "cell's_moment_μB": 0, "atoms_within_3.6_Å_of_the_guest_xyz": "Se 2.58 -0.81 1.71; Se 2.22 0.06 -2.31; Se 0.33 3.23 -0.22"}, "cell 2": {"from_its_crystal_eV": 0.65, "charge_correction_in_that_eV": 0.73, "film's_bonds_changed": {"made": {"Ge–Se": 1}}, "neighbours_Å": "Se 3.18, Se 3.18, Se 3.24, Se 3.25", "guest's_Bader_charge_e": 0.59, "cell's_moment_μB": 0, "atoms_within_3.6_Å_of_the_guest_xyz": "Se 0.61 1.75 -2.58; Se -1.95 2.50 0.29; Se 1.55 2.17 1.85; Se 0.05 -1.48 -2.89; Ge -0.27 -3.09 1.08"}}}}, "charges_with_no_value": {"0": "In r²SCAN a hole lies in the film, or in a new bond between its anions, in most or all of the cells.", "+2": "In r²SCAN a hole lies in the film, or in a new bond between its anions, in most or all of the cells."}, "run_times": ["the guest's starting places, by geometry alone, 2 runs: 10 s each on 4 vCPUs (AMD EPYC 9755).", "relaxations with a learned potential, and not DFT, 16 runs (105 atoms): 4 to 21 s each on one shared H100.", "relaxations at each charge, in r²SCAN at the searches' cutoff, in our DFT code, 2 runs (105 atoms): 66 to 84 s each on one H100.", "single points in r²SCAN, then r²SCAN+rVV10, then PBEsol, with the search for lower states, in our DFT code, 6 runs (104 to 105 atoms): 242 to 589 s each on 8 vCPUs (AMD EPYC, AMD EPYC 9755).", "single points in HSE06, then DD-PBE0, with the search for lower states, in our DFT code, 2 runs (104 atoms): 42 to 49 s each on one H200.", "single points in HSE06, then DD-PBE0, with the search for lower states, in our DFT code, 4 runs (105 atoms): 45 to 50 s each on one H100.", "relaxations of the film with the guest taken out, in r²SCAN at the searches' cutoff, in our DFT code, 2 runs (104 atoms): 317 to 560 s each on 4 vCPUs (AMD EPYC 9755).", "single points in r²SCAN, with the search for lower states, in our DFT code (104 atoms): 196 s on 8 vCPUs (AMD EPYC 9755).", "the free atom in r²SCAN, in our DFT code (1 atoms): 1,729 s on 8 vCPUs (Intel Xeon).", "the free atom in r²SCAN+rVV10, in our DFT code (1 atoms): 663 s on 8 vCPUs (AMD EPYC).", "the free atom in PBEsol, in our DFT code (1 atoms): 1,357 s on 8 vCPUs (Intel Xeon).", "the free atom in HSE06, in our DFT code (1 atoms): 475 s on 8 vCPUs (Intel Xeon).", "the free atom in DD-PBE0, in our DFT code (1 atoms): 362 s on 8 vCPUs (AMD EPYC 9755).", "the guest's own crystal, relaxed in r²SCAN, in our DFT code (2 atoms): 27 s on 8 vCPUs (AMD EPYC).", "the guest's own crystal, relaxed in r²SCAN+rVV10, in our DFT code (2 atoms): 35 s on 8 vCPUs (Intel Xeon).", "the guest's own crystal, relaxed in PBEsol, in our DFT code (2 atoms): 21 s on 8 vCPUs (Intel Xeon)."]}